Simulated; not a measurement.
{"formula": "V2O5", "space_group": "P-1", "property": "orbital make-up of the electronic states", "method": {"name": "r²SCAN, with Löwdin's projections of the states", "program": "our DFT code", "known_error": "In our tests on 61 crystals, our DFT code and VASP agreed within 0.05 eV on a centre and 1 point on a share nine times in ten, but another choice of orbitals often changes a share by 10 to 60% of itself, and typically moves a centre by 0.1 eV, or by 0.3 for an early metal's d and 0.7 for a metal's p."}, "notes": ["Our DFT code projects the states on free atoms' orbitals, made orthogonal by Löwdin's method, and our own script averages over energy, so counts and shares are approximate.", "A shell's centre is the mean energy of the middle 80% of its filled states, over all its element's atoms, and its marks are the means around their 10% and 90% points. Its count includes its share of the bonds, so a formally empty shell has one too.", "What a shell has below the lowest energy that is counted, as in the 2s bands of N, O and F, is left out, so its count can be short.", "Energies are from the valence-band top, and states are counted down to −12 eV. A shell may have gaps between its marks, so its centre is a mean and needn't be a level. Weight in a distant band can pull a mark far out, and the centre too.", "The shares of the highest filled and the lowest empty state are means over any states that are degenerate with them. Those within 0.3 eV can differ, since a flatter band nearby can outweigh that state.", "The rest of the states lies in shells that aren't named, such as most elements' outer s, or in no orbital, as between the atoms. Most metals' empty p shells aren't projected on, so their neighbours' counts and shares take in part of that weight.", "The remaining notes are on the crystal's structure and ground state.", "A crystal with this formula and space group has been made, but this one began from another, predicted structure, and needn't have the same arrangement of atoms.", "In our tests on thirteen oxides of pentavalent V, the gap in r²SCAN was from 13% narrower than the measured one to 30% wider, and more often wider."], "caution": "The crystal's structure or ground state is in some doubt; see the notes after the results.", "values": {"filled_shells": {"V 3d": {"electrons_per_atom": 2.9, "centre_eV": -3.29, "lower_mark_eV": -4.6, "upper_mark_eV": -1.5}, "O 2p": {"electrons_per_atom": 4.7, "centre_eV": -2.29, "lower_mark_eV": -4.3, "upper_mark_eV": -0.5}}, "shares_within_0.3_eV_of_the_valence_band_top_percent": {"O 2p": 97, "V 3d": 2, "the rest": 1}, "shares_within_0.3_eV_of_the_conduction_band_bottom_percent": {"V 3d": 80, "O 2p": 17, "the rest": 3}, "shares_of_the_highest_filled_state_percent": {"O 2p": 99, "the rest": 1}, "shares_of_the_lowest_empty_state_percent": {"V 3d": 83, "O 2p": 14, "the rest": 3}}, "structure": {"cell": {"a": 5.143, "b": 5.467, "c": 6.927, "alpha": 101.28, "beta": 93.96, "gamma": 89.91}, "sites": [["V", "2i", -0.0011, 0.4672, 0.3023], ["V", "2i", 0.2831, 0.1378, 0.0237], ["O", "2i", 0.0463, 0.8349, 0.8626], ["O", "2i", 0.1124, 0.3063, 0.7997], ["O", "2i", 0.2173, 0.5778, 0.522], ["O", "2i", 0.3458, 0.413, 0.1658], ["O", "2i", 0.4568, 0.9364, 0.1495]], "relaxed_in": "r²SCAN", "starting_structure": "a calculated one from the Open Quantum Materials Database"}, "ground_state": {"method": "r²SCAN", "program": "our DFT code", "energy_above_hull_meV_per_atom": 100, "magnetic_order": "none"}, "notes_on_the_results": {"notes": ["The remaining notes are on the crystal's structure and ground state.", "The crystal lies 100 meV per atom above another structure of this formula, one from our own calculations in space group P4/n.", "Another structure of this formula, a measured one (COD 2020756) in space group Pmmn, lies 88 meV per atom below the crystal."]}, "run_times": {"this_property": ["Our DFT code, r²SCAN single point with density of states (14 atoms, 100 k-points, 968-point k-mesh for the density of states): 38 s on 16 vCPUs (AMD EPYC)."]}}